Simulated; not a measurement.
{"step": "Rh(PF3)* → Rh* + PF3*", "face": "MnP-type RhSi(011)", "about": "Part of a network of reactions for the thermal atomic layer deposition of RhSi on itself. The slab was cut from the crystal at rev-vdW-DF2's lattice (a = 5.570, b = 3.107, c = 6.393 Å), and is 7.0 Å thick, with its lowest 50% of atoms held and Si outermost. In rev-vdW-DF2 it had the lowest surface energy of 38 endings of 9 low-index faces that aren't polar, each in its smallest cell, at chemical potentials midway between those of the film's equilibria with its two neighbouring solids. In rev-vdW-DF2's tests of this slab with Cl, CO and an adatom, a finer k-mesh than the energies' moved an energy of adsorption by up to 0.02 eV (1.2%), and more held layers by 0.05 eV (3.8%), where the percentages are of those energies' mean size. The film is taken to be this form of the crystal, though it may grow in another, or be amorphous.", "method": "Plane-wave PAW DFT in our DFT code. rev-vdW-DF2 made the structures and vibrations, from starts that learned potentials proposed, and r²SCAN+rVV10, optB88-vdW and RPBE are single points on those structures. optB88-vdW is close kin to rev-vdW-DF2, so their agreement shows little, and RPBE has no dispersion, so it binds large fragments too weakly. A star marks what is adsorbed. Each fragment is alone in its cell on a clean face, where a film that grows is crowded and rough. Energies are electronic, with no zero-point energy unless they say so. The slab is Rh48Si48, with its lowest 48 atoms held, in a cell of 1.58 nm² by 25 Å, with a dipole correction. Its k-mesh is 2×2 shifted for structures and 2×2 shifted for energies, which are extrapolated from a Gaussian smearing of 0.2 eV. Each energy had a search for lower electronic states. rev-vdW-DF2's also tested for a magnet, and the other methods have spin only where it found one. Wavenumbers are with the slab held still, so by the reduced mass the stretch of a bond to one of its atoms is too low, by up to about half where that atom is much the lighter. Reactants and products are each at their lowest found, and apart, from runs that aren't among those timed here. Atoms count as bonded within 1.22 times the sum of their covalent radii plus 0.1 Å, and hollows of different stacking aren't told apart.", "search": "The learned potential PET-MAD began 18 scans and 40 guesses with the bonds half made, and refined the lowest, which it also tried at 24 other places. Another learned potential climbed from 32 copies of the lowest tops. DFT tried 4 of the lowest paths, and a lower one may exist. Moves between sites and conformers are taken to be faster than the step. One calculator jumped between all these structures, which is the likely cause of any warning on its trajectory's energy.", "known_errors": ["Against 15 barriers of small molecules on Ru, Rh, Ir and NiAl, derived from measurements (three are those of functionals that match molecular beams, one of them RPBE), the mean absolute error was 0.41 eV (46% of the mean size) in rev-vdW-DF2, 0.50 (55%) in r²SCAN+rVV10, 0.35 (39%) in optB88-vdW and 0.16 (18%) in RPBE. On average rev-vdW-DF2 put the 7 from the gas 0.56 eV (77%) too low, the 5 splittings on the surface 0.29 eV (31%) too low and the 3 recombinations 0.28 eV (22%) too high. In rev-vdW-DF2, 29 differences between them of over 0.2 eV (0.87 on average) were 58% off, and 86% had the right sign. So rev-vdW-DF2 missed our pass mark (0.2 eV and 25%, with differences under 50% off and 85% right in sign). RPBE met it. Trends between faces are barely tested. No measured case had a halogen, a precursor or a large ligand, or was on Mo or a silicide.", "In all 26 whole reactions that were checked against tabulated enthalpies (of metal halides, carbonyls and RuO₄), all four methods put the way from the gaseous precursor to the film too far uphill, by a mean 1.6 to 1.9 eV a molecule (47% to 57% of the mean size). Their spread doesn't show this error, and how it's shared among the steps is unknown.", "A random 162 steps were searched again on PET-MAD alone, about three times as hard and from another seed. In rev-vdW-DF2 its top was over 0.1 eV lower (about 14% of a typical barrier) in 24, and that much higher in 11. Only 10 of the lower ones were converged saddles that lead to the products, and those were at most 0.5 eV lower.", "As a test of the program alone, VASP made r²SCAN+rVV10 single points on the same structures for 1099 steps of smaller fragments without spin. Its barriers differed from our DFT code's by a mean 0.004 eV (0.6% of their mean size), and by at most 0.03."], "outcome": "The top is a saddle that was converged on DFT's forces, with a negative curvature along its mode. DFT relaxations from its two sides gave the structures before and after it. Those could stop at 0.05 eV/Å, so either may be a shelf and no true minimum.", "top_above_the_reactants_eV": {"rev-vdW-DF2": 1.48, "r²SCAN+rVV10": 1.59, "optB88-vdW": 1.47, "RPBE": 1.65, "range": "0.18 eV, 12% of their mean size (0.12 eV without RPBE)"}, "reaction_energy_eV": {"rev-vdW-DF2": 0.69, "r²SCAN+rVV10": 0.76, "optB88-vdW": 0.68, "RPBE": 0.75, "range": "0.08 eV, 11% of their mean size (0.08 eV without RPBE)", "signs": "agree"}, "rates": {"about": "By transition-state theory, at kT/h over the highest in free energy of the top and the two sides, with no tunnelling, diffusion or count of equivalent paths. Where two fragments meet, a constant is per site, and is to be multiplied by both coverages. The adsorbate's atoms vibrate harmonically on a rigid slab, with imaginary modes and those under 50 cm⁻¹ raised to that, which understates the entropy of what is loosely bound.", "°C": [200, 300, 400], "forward": {"rev-vdW-DF2_zero_point_change_to_the_top_eV": -0.03, "rev-vdW-DF2_prefactor_over_the_top_at_300_°C_per_s": "1.9e+12", "log10_rate_constant_per_s": {"rev-vdW-DF2": [-3.2, -0.5, 1.4], "r²SCAN+rVV10": [-4.4, -1.4, 0.6], "optB88-vdW": [-3.1, -0.4, 1.5], "RPBE": [-5.0, -2.0, 0.2], "range": [1.9, 1.6, 1.3], "range_without_RPBE": [1.3, 1.0, 0.9]}}, "backward": {"rev-vdW-DF2_zero_point_change_to_the_top_eV": -0.03, "rev-vdW-DF2_prefactor_over_the_top_at_300_°C_per_s": "2.1e+12", "log10_rate_constant_per_s": {"rev-vdW-DF2": [4.1, 5.6, 6.6], "r²SCAN+rVV10": [3.7, 5.3, 6.3], "optB88-vdW": [4.2, 5.6, 6.6], "RPBE": [3.0, 4.6, 5.8], "range": [1.2, 1.0, 0.8], "range_without_RPBE": [0.5, 0.3, 0.3]}}}, "in_rev-vdW-DF2": {"apart": {"Rh(PF3)*": "Rh to 4 Rh and 2 Si", "Rh*": "Rh to 4 Rh and 2 Si", "PF3*": "P to 1 Rh"}, "along_the_path": {"before": {"eV_against_the_top_on_the_structures_mesh": -1.36, "parting_Rh1–P3_Å": 2.17, "bonded": "Rh to 4 Rh and 2 Si"}, "top": {"eV_against_the_top_on_the_structures_mesh": 0.0, "parting_Rh1–P3_Å": 3.7, "bonded": "Rh to 4 Rh and 2 Si; P to 2 Rh"}, "after": {"eV_against_the_top_on_the_structures_mesh": -0.6, "parting_Rh1–P3_Å": 5.06, "bonded": "Rh to 4 Rh and 2 Si; P to 1 Rh"}}, "at_the_top": {"bonds_to_the_slab_Å": {"Rh1–Si(s)": [2.22, 2.35], "Rh1–Rh(s)": [2.68, 2.79, 2.86, 2.95], "P3–Rh(s)": [2.44, 2.56]}, "own_bonds_Å": {"F2–P3": 1.6, "P3–F4": 1.64, "P3–F5": 1.6}, "bader_charge_e": -0.73, "bader_charges_e": {"Rh1": -0.56, "F2": -0.8, "P3": 2.22, "F4": -0.8, "F5": -0.8}, "work_function_eV": {"clean": 4.84, "with_it": 4.95}, "d_band_centre_of_the_bonded_atoms_when_clean_eV": -2.06, "largest_move_of_a_slab_atom_Å": 0.37, "wavenumbers_cm-1": "60i 52 66 123 139 141 145 178 193 313 353 463 639 737 760", "structure_Å": "Rh1 0.00 0.00 0.90; F2 -3.31 -2.17 2.53; P3 -2.26 -2.86 1.54; F4 -0.93 -2.30 2.33; F5 -2.15 -4.25 2.34; Si(s) 0.12 -0.08 -1.46; Rh(s) 0.29 2.30 -0.79; Rh(s) 0.84 -2.28 -0.78; Rh(s) -1.86 -1.36 -0.48; Rh(s) 2.39 0.36 -0.48; Si(s) -1.76 1.22 0.30; Rh(s) -3.46 -3.66 -0.42"}}, "run_times": ["a search for a fragment's poses with the learned potential PET-MAD (101 atoms): 777 s on 16 vCPUs (AMD EPYC).", "a search for a step's saddles with the learned potential PET-MAD (101 atoms): 1,729 s on 16 vCPUs (Intel Xeon).", "rev-vdW-DF2 search for a saddle and its ends in our DFT code, with the learned potential PET-MAD choosing the steps, 4 runs (101 atoms): 365 to 4,392 s each on 16 vCPUs (AMD EPYC, Intel Xeon).", "rev-vdW-DF2 relaxation of a slab in our DFT code (96 atoms): 34 s on 16 vCPUs (AMD EPYC).", "rev-vdW-DF2 single point on a slab in our DFT code, with a search for lower electronic states, 3 runs (96 to 101 atoms): 30 to 273 s each on 16 vCPUs (AMD EPYC).", "r²SCAN+rVV10 single point on a slab in our DFT code, with a search for lower electronic states, 2 runs (96 to 101 atoms): 138 to 339 s each on 16 vCPUs (AMD EPYC, Intel Xeon).", "optB88-vdW single point on a slab in our DFT code, with a search for lower electronic states, 2 runs (96 to 101 atoms): 26 to 57 s each on 16 vCPUs (AMD EPYC, Intel Xeon).", "RPBE single point on a slab in our DFT code, with a search for lower electronic states, 2 runs (96 to 101 atoms): 19 to 42 s each on 16 vCPUs (AMD EPYC, Intel Xeon).", "searches for saddles and their ends with a learned potential, and not DFT (101 atoms): 14 s on one shared H100.", "rev-vdW-DF2 force constants of an adsorbate by finite differences in our DFT code (101 atoms): 691 s on 16 vCPUs (AMD EPYC)."]}